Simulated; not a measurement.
{"formula": "Hf2Sn", "space_group": "Cmmm", "property": "Mössbauer parameters", "of": {"nucleus": "119Sn"}, "method": {"name": "r²SCAN", "program": "dft", "known_error": "In our tests its isomer shifts missed 27 measured ones by 0.12 mm/s on average, and its splittings were typically a quarter off, and too large for tin(II)."}, "notes": ["The parameters are for atoms at rest. Velocities are for the γ ray of 23.87 keV. The splitting has the sign of eQVzz, for the excited level's tabulated quadrupole moment Q of −132 mb (Stone, IAEA, INDC(NDS)-0833, 2021).", "The isomer shift is against CaSnO₃ or SnO₂, from the density at the nucleus by a straight line that is fitted to the measured shifts of 27 sites. How well it ranks similar crystals hasn't been tested.", "Spin–orbit coupling is left out, which can move the gradients at and beside Hf and Sn. In our tests it moved some heavy elements' by next to nothing, and Bi's in Bi₂Se₃ by over half.", "Where the asymmetry is near 1, the signs and Vzz's axis say little."], "structure": {"cell": {"a": 4.479, "b": 14.177, "c": 4.065}, "sites": [["Hf", "2a", 0, 0, 0], ["Hf", "2c", 0.5, 0, 0.5], ["Hf", "4i", 0, 0.3279, 0], ["Sn", "4j", 0, 0.1552, 0.5]], "relaxed_in": "r²SCAN", "starting_structure": "a calculated one from the Alexandria database"}, "values": {"sites": {"Sn": {"isomer_shift_mm_per_s": 1.55, "quadrupole_splitting_mm_per_s": -0.54, "Vzz_1e21_V_per_m2": 5.73, "asymmetry": 0.9, "Vzz_axis": "along b"}}}, "ground_state": {"method": "r²SCAN", "program": "dft", "energy_above_hull_meV_per_atom": 60, "magnetic_order": "none"}, "notes_on_the_results": {"notes": ["By Löwdin's projections, Sn's valence shell holds 1.26 s and 3.06 p electrons, of which the p orbital along the axis of Vzz holds 0.98 electrons, and the two across it 1.04 each on average. These counts move charge from anions to cations, so they compare only between sites with like neighbours, and to about 0.03 electron. In our tests an imbalance of under 0.2 electron followed the gradient poorly. In a few test crystals an s electron was worth about +3.6 mm/s of shift, and a p electron −0.4.", "The remaining notes are on the crystal's structure and ground state.", "Another structure of this formula, one from Alexandria in space group Pnma, lies 32 meV per atom below the crystal."]}, "run_times": {"this_property": ["r²SCAN single point with electric field gradients, 2 runs (6 atoms): 15 s (1,536 k-points) and 35 s (3,024 k-points) on 16 vCPUs (Intel Xeon).", "r²SCAN single point (6 atoms, 672 k-points): 55 s on 4 vCPUs (Intel Xeon).", "Together these used 17 vCPU-minutes."]}}